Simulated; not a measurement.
{"formula": "Cs3As", "space_group": "P6_3cm", "property": "relaxed structure and ground state", "method": {"name": "AM05", "program": "VASP 6.6.1", "in_general": "The crystal is relaxed with density functional theory in VASP, a plane-wave PAW code, using AM05, a GGA functional, with spin. DFT starts from a learned potential's guess (PET-MAD or PET-OMat) where that lies near the starting structure, and from the starting structure too where the guess goes far. A few collinear magnetic orders are tried wherever a moment survives, and the relaxation keeps the starting symmetry unless such an order lowers it. All this is at 0 K, for perfectly ordered crystals, without zero-point energy, spin–orbit coupling, a Hubbard U or long-range dispersion forces. VASP gives the energies, forces and stresses, and our own optimiser moves the atoms and the cell, with the stress corrected for the finite cutoff."}, "structure": {"cell": {"a": 10.87, "c": 11.249}, "sites": [["Cs", "2a", 0, 0, 0], ["Cs", "4b", "1/3", "2/3", 0.1143], ["Cs", "6c", 0.2886, 0, 0.2374], ["Cs", "6c", 0.372, 0, 0.9041], ["As", "6c", 0.3273, 0, 0.5713]], "relaxed_in": "AM05", "starting_structure": "a measured one from the Crystallography Open Database", "before_relaxation": {"space_group": "P6_3cm", "cell": {"a": 10.783, "c": 11.147}, "sites": [["Cs", "2a", 0, 0, 0], ["Cs", "4b", "1/3", "2/3", 0.1258], ["Cs", "6c", 0.2957, 0, 0.2427], ["Cs", "6c", 0.3669, 0, 0.9112], ["As", "6c", 0.3284, 0, 0.5773]]}}, "values": {"volume_Å3_per_atom": 47.97, "density_g_per_cm3": 4.1, "formation_energy_eV_per_atom": -0.232, "band_gap_eV": 0.0, "magnetic_order": "none"}, "measured": ["Measured at an unlisted temperature: a = 10.783 Å and c = 11.147 Å (Hirt and Deiseroth, Zeitschrift für Kristallographie - New Crystal Structures 218, 6, 2003; COD 8100296). The relaxed volume is 2.5% larger. In the measured cell, the relaxed fractional coordinates put every atom within 0.08 Å of its measured place."], "notes_on_the_results": {"notes": ["Relaxed Cs₃As: space group P6_3cm, 24 atoms in the primitive cell, 47.97 Å³ per atom, 4.10 g/cm³", "Neighbours: Cs1 has 3 As at 3.65 Å [CsAs₃, with angles of 115°]. Cs2 has 3 As at 3.69 Å [CsAs₃, with angles of 118°]. Cs3 has 3 As (1 at 3.78 and 2 at 3.85 Å) and 1 Cs at 3.86 Å [CsAs₃, with angles of 106 and 121°; 1 more As at 4.57 Å]. Cs4 has 4 As (1 at 3.77, 1 at 3.78 and 2 at 4.26 Å) and 7 Cs at 3.86 to 4.19 Å [CsAs₄ tetrahedron, uneven bonds, angles 93 to 127°]. As has 10 Cs at 3.65 to 4.26 Å.", "Formation energy: −0.232 eV per atom, from bcc Cs (space group Im-3m) and grey As (space group R-3m).", "Magnetism: no moments survive from a start with parallel spins.", "Band gap (AM05): none, or under 0.05 eV, as the valence and conduction bands touch or nearly do. They are at most 0.03 eV apart, and the search goes no further. The density of states at the Fermi level, averaged over about 0.1 eV, is 0.04 per eV per atom."]}, "run_times": {"this_calculation": ["VASP, AM05 single point (24 atoms, 2×2×2 k-mesh, spin-polarised, light settings): 3.4 min on 32 vCPUs (AMD EPYC).", "The learned potential PET-OMat, finite-difference Hessian to precondition DFT's relaxation, 2 runs (24 atoms): 9 s each on 4 vCPUs (AMD EPYC).", "VASP, AM05 relaxation, 2 runs (24 atoms): 13 min (4×4×4 k-mesh, 3 steps) and 19 min (3×3×3 k-mesh, 8 steps) on 32 vCPUs (AMD EPYC).", "VASP, AM05 single point with band energies (24 atoms, 4×4×4 k-mesh, bands at 105 k-points): 24 min on 32 vCPUs (AMD EPYC).", "Together these used 31 vCPU-hours."]}}